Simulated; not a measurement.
{"formula": "Fe3Ga", "space_group": "Fm-3m", "property": "optical response and colour of a metal", "method": {"name": "r²SCAN", "program": "dft", "known_error": "In our tests on 21 metals, its reflectance near 633 nm missed the measured one by 4 percentage points in the median, but by 19 to 28 in copper, TiN and AuAl₂, and in an earlier test by 38 in VN."}, "notes": ["The spectrum is that of independent particles, without local fields or spin–orbit coupling. The free electrons' damping isn't calculated, but taken as 0.1 eV. The transitions between bands are smeared by 0.1 eV, and their lifetimes, which would smooth peaks and dips, are left out.", "A reflectance is a flat surface's at normal incidence, and the colour is that of its mirror reflection in daylight. They and ε are means over polarisations. The film is free-standing and has that mean ε, and the sunlight is AM1.5G. The sphere is far smaller than the wavelength, and a value for a range is a mean over photon energy. The dip is the lowest clear local minimum from 390 to 750 nm, and its place is only rough.", "These are the figures of the magnetic order that is given, and can change much with that order. The plasma energy and colour can be far off if the moments are false.", "The lowest plasmon is taken as the first energy at which ε₁ rises through zero with an ε₂ under 2, or under 5 if that zero is sharp. The strongest peak of energy loss can lie far higher. Over 8 eV ε₁ often grazes zero, so the plasmon can be many eV wide, and another zero could have counted. Its energy hasn't been tested against measurement.", "The remaining notes are on the crystal's structure and ground state.", "A real form can lie above another if it is made at high pressure or temperature. DFT can also misrank two forms, as r²SCAN puts rutile above anatase, and hcp Co above bcc.", "r²SCAN puts the magnetic metals Cr, Fe and Co too low in energy beside many of their compounds, so one that has been made can seem unstable, most of all where that element is among its competing phases.", "r²SCAN can give a metal moments that are too large, or that the real one lacks, and can choose the wrong order."], "values": {"unscreened_plasma_energy_of_free_electrons_eV": 6.48, "lowest_plasmon_eV": 16.26, "interband_onset_eV": null, "reflectance_percent": {"450 nm": 50, "550 nm": 58, "633 nm": 57, "650 nm": 57}, "permittivity_at_633_nm": {"ε1": -3.2, "ε2": 20}, "dip_in_reflectance": {"wavelength_nm": 430, "reflectance_percent": 46}, "interband_ε2": {"0.5 eV": 12, "0.75 eV": 12, "1 eV": 16, "1.25 eV": 15, "1.5 eV": 21, "2 eV": 19, "3 eV": 13, "5 eV": 6.0}, "plasmonic_quality_−ε1/ε2_at_633_nm": 0.16, "colour_CIELAB": {"L*": 80, "a*": -1, "b*": 6, "C*": 6}, "sunlight_absorbed_by_an_opaque_piece_percent": 38, "daylight_through_a_10_nm_film_percent": 26, "absorption_of_a_small_sphere_in_water_um2_per_um3": {"400 to 700 nm": 17, "700 to 1350 nm": 6.3}, "mean_interband_ε2_from_800_to_2500_nm": 15}, "structure": {"cell": {"a": 5.794}, "sites": [["Fe", "4a", 0, 0, 0], ["Fe", "8c", 0.25, 0.25, 0.25], ["Ga", "4b", 0.5, 0.5, 0.5]], "relaxed_in": "r²SCAN", "starting_structure": "a calculated one from the Materials Project"}, "ground_state": {"method": "r²SCAN", "program": "dft", "energy_above_hull_meV_per_atom": 65, "magnetic_order": "ferromagnetic"}, "notes_on_the_results": {"notes": ["The mean ε₁ first rises through zero at 1.44 eV, but with an ε₂ of 19 that is too damped to count as a plasmon. The lowest zero that is sharp, or has little loss, is the plasmon at 16.26 eV.", "Up to 8 eV, the mean ε₂ of the transitions between bands has a local peak of 23 at 1.6 eV. It is already over 1 at 0.3 eV, the lowest energy that is looked at, so no onset is given. A clear window, in which it stays under 1 just above the plasmon, is looked for only where the plasmon lies under 5 eV.", "Between 0.5 and 5 eV, a small sphere of it in water absorbs with its most prominent peak at 1.36 eV, where its cross-section for each volume is 8.8 μm² per μm³ and ε is −3.6 + 17i. By 5 eV that cross-section has risen further, to 73. The sphere's plasmon needs ε₁ near −3.5 and a small ε₂.", "The remaining notes are on the crystal's structure and ground state.", "The crystal lies 65 meV per atom above another structure of this formula, a measured one (COD 1525358) in space group Pm-3m."]}, "run_times": {"this_property": ["r²SCAN single point with independent-particle optics (4 atoms, 16×16×16 k-mesh, 32 empty bands, spin-polarised): 3.1 min on 4 vCPUs (AMD EPYC)."]}}